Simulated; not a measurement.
{"formula": "RbTlNpF6", "space_group": "P-31c", "property": "magnetic ground state among collinear orders", "method": {"name": "r²SCAN+U (U = 1 eV on Np)", "program": "dft", "known_error": "Our tests don't give its error for the magnetic order of a compound of Np or Pu, and it can choose the wrong order, or give one to a crystal that really has none."}, "notes": ["The moments are spins alone, and a site's is that within a sphere whose radius is about 0.4 of its atom's shortest bond.", "The values with spin–orbit coupling rest on a further run, with no atom moved and the spins started along c. All the others leave it out. A small change in an actinide's spin doesn't show that the coupling matters little.", "The moments on neptunium are the spins alone, without the orbital moment, which opposes the spin and is usually as large or larger. The real moments on neptunium, and their order, may be quite different, or they may vanish.", "This is the lowest state found from seven collinear starts.", "With spin–orbit coupling a gap in r²SCAN+U is usually too narrow, so it needn't be nearer the real one than the gap without."], "caution": "Some of these results are doubtful; see the notes after them.", "structure": {"cell": {"a": 6.939, "c": 9.08}, "sites": [["Rb", "2c", "1/3", "2/3", 0.25], ["Tl", "2b", 0, 0, 0], ["Np", "2d", "2/3", "1/3", 0.25], ["F", "12i", 0.0711, 0.3995, 0.6218]], "relaxed_in": "r²SCAN+U (U = 1 eV on Np)", "starting_structure": "a calculated one from the Alexandria database"}, "values": {"magnetic_order": "ferromagnetic", "kind_of_order_is_decided_in_this_method": false, "net_moment_μB_per_formula_unit": 3.0, "magnetisation_T": 0.18, "site_moments_μB": {"Np": 2.58}, "with_spin_orbit": {"sizes_of_spin_moments_μB": {"Np": 2.45}, "net_spin_moment_μB_per_formula_unit": 2.87}, "without_it_on_the_same_k_points": {"sizes_of_spin_moments_μB": {"Np": 2.58}, "net_spin_moment_μB_per_formula_unit": 3.0}}, "ground_state": {"method": "r²SCAN+U", "program": "dft", "energy_above_hull_meV_per_atom": 64}, "notes_on_the_results": {"notes": ["The lowest orders that were compared lie within 1 meV per magnetic atom of each other, so in this method the crystal would order only below about 10 K, if at all, unless other pairs of spins couple more strongly.", "The magnetic order is undecided, since the lowest states are too close to rank with confidence. One of them has opposed spins and no net moment, and the values are for another.", "The electrons with a U may settle in several states, and this is the lowest that a search found in this cell. A run that starts from free atoms' orbitals, with high parallel spins, ends instead in a metal. That lies 107 meV per atom above the lowest state that a search of the orbitals finds, with both on a starting guess that a learned potential had relaxed and DFT hadn't."]}}